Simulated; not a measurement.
{"formula": "SnGeO4", "space_group": "I4_1md", "property": "electronic permittivity and Born charges", "method": {"name": "HSE06 perturbation theory, with the ions held, on the structure from r²SCAN", "program": "dft", "known_error": "In our tests of HSE06 on 19 crystals without moments, the electronic permittivity was typically 2% from the measured one, and at worst 35% too low."}, "notes": ["Those differ slightly, which adds to the error of any difference between the runs, and can by itself fail a check.", "The indices and the reflectance, at normal incidence, hold well below the gap and above the vibrations, and the polarisability is by Clausius and Mossotti's relation. A single permittivity is a mean over directions, and the single index and the reflectance follow from the mean electronic permittivity. The principal indices are listed lowest first, and the birefringence is their spread.", "Tensors have x along a and y in the plane of a and b, and a Born tensor is that of the atom at its site's listed position, with a row for each direction of the field. An element's sites are numbered in the structure's order.", "The structure's stability wasn't tested in HSE06.", "The values leave out spin–orbit coupling.", "The remaining notes are on the crystal's structure and ground state.", "The gap of an oxide of Zn, Cd, In or tetravalent Sn in r²SCAN is often half the real one."], "caution": "Some of these results are doubtful; see the notes after them.", "structure": {"cell": {"a": 6.506, "c": 6.074}, "sites": [["Sn", "4a", 0, 0, 0], ["Ge", "4a", 0, 0, 0.497], ["O", "8b", 0, 0.1902, 0.2671], ["O", "8b", 0, 0.1944, 0.7327]], "relaxed_in": "r²SCAN", "starting_structure": "a calculated one from the Alexandria database"}, "values": {"electronic_permittivity": 3.94, "refractive_index": 1.99, "principal_refractive_indices": [1.956, 1.956, 2.045], "birefringence": 0.089, "reflectance_below_the_gap": 0.109, "electronic_polarisability_Å3_per_formula_unit": 7.6, "electronic_permittivity_tensor": [[3.83, 0, 0], [0, 3.83, 0], [0, 0, 4.18]], "born_charges_e": [{"site": "Sn", "mean": 4.25, "tensor": [[4.55, 0, 0], [0, 3.64, 0], [0, 0, 4.57]]}, {"site": "Ge", "mean": 4.38, "tensor": [[4.86, 0, 0], [0, 3.74, 0], [0, 0, 4.53]]}, {"site": "O1", "mean": -2.15, "tensor": [[-1.39, 0, 0], [0, -2.74, 0.14], [0, 0.13, -2.31]]}, {"site": "O2", "mean": -2.17, "tensor": [[-1.36, 0, 0], [0, -2.9, -0.16], [0, -0.13, -2.24]]}]}, "ground_state": {"method": "r²SCAN", "program": "dft", "energy_above_hull_meV_per_atom": 50, "magnetic_order": "none"}, "notes_on_the_results": {"notes": ["The field's k-mesh was a little too coarse. So HSE06's response is corrected by two thirds of the change that r²SCAN shows from that mesh to a converged one, since HSE06's electronic permittivity changed by about that share in our tests. Uncorrected, the mean electronic permittivity is 3.91."]}, "run_times": {"this_property": ["HSE06 single point (12 atoms, 32 k-points): 13 s on 16 vCPUs (AMD EPYC).", "HSE06 DFPT permittivity and Born charges with their ground state (12 atoms, 32 k-points): 2.3 min on 16 vCPUs (AMD EPYC).", "r²SCAN DFPT permittivity and Born charges with their ground state (12 atoms, 32 k-points): 37 s on 4 vCPUs (AMD EPYC).", "r²SCAN DFPT permittivity and Born charges with their ground state (12 atoms, 5×5×5 k-mesh, further k-points of its own for the field's response): 17 s on 16 vCPUs (AMD EPYC).", "Together these used 47 vCPU-minutes."]}}